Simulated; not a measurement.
{"formula": "Ti3W2O12", "space_group": "Pbcn", "property": "spin–orbit splittings at the band edges", "method": {"name": "r²SCAN with spin–orbit coupling", "program": "dft", "known_error": "In our tests on 11 semiconductors with no atom heavier than tellurium, r²SCAN's split-off energies were typically 5% under the measured ones (in Carrier and Wei, arXiv:cond-mat/0403409), while its gaps are usually too narrow, and its spin splittings have had only one test against measurement (Sakano et al., arXiv:1205.3005)."}, "notes": ["The bands, and so the gap, were made self-consistent with spin–orbit coupling, with no atom moved.", "The crystal has an inversion, which with time reversal keeps every level twofold, so no band's spins are split.", "Coordinates of k are in the reciprocal axes of the conventional cell.", "The remaining notes are on the crystal's structure and ground state.", "The gap in r²SCAN is typically 20 to 30% too narrow, by our tests."], "values": {"r²SCAN_gap_without_the_coupling_eV": 2.74, "r²SCAN_gap_with_the_coupling_eV": 2.73, "valence_top_at": "Γ", "conduction_bottom_at": "zone-boundary point k = (0, 0.5, 0)", "valence_spin_splitting_meV": 0, "valence_spin_splitting_coefficient_α_eV_Å": 0, "conduction_spin_splitting_meV": 0, "conduction_spin_splitting_coefficient_α_eV_Å": 0}, "structure": {"cell": {"a": 12.956, "b": 9.249, "c": 9.326}, "sites": [["Ti", "4c", 0, 0.025, 0.25], ["Ti", "8d", 0.1411, 0.3925, 0.615], ["W", "8d", 0.1208, 0.2481, 0.9677], ["O", "8d", 0.0219, 0.3146, 0.5668], ["O", "8d", 0.0676, 0.1383, 0.1222], ["O", "8d", 0.0915, 0.0895, 0.8415], ["O", "8d", 0.1373, 0.4132, 0.0842], ["O", "8d", 0.1628, 0.3559, 0.8034], ["O", "8d", 0.2459, 0.3146, 0.5052]], "relaxed_in": "r²SCAN", "starting_structure": "a calculated one from the Alexandria database"}, "ground_state": {"method": "r²SCAN", "program": "dft", "energy_above_hull_meV_per_atom": 106, "magnetic_order": "none"}, "notes_on_the_results": {"notes": ["Without the coupling, neither edge is a threefold level that lies clear of the other bands, so no split-off energy is given."]}, "run_times": {"this_property": ["r²SCAN+SOC single point with band energies (68 atoms, 8 k-points, with a search for the band edges over many further k-points): 75 s on 16 vCPUs (AMD EPYC)."]}}